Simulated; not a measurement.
{"formula": "C21H12F3NO3", "space_group": "P-1", "property": "relaxed structure and formation energy", "method": {"name": "r²SCAN+rVV10", "program": "dft", "known_error": "On molecular and organic crystals with hydrogen in our tests, none with a Hubbard U, it put 14 formation energies 0.1 eV per atom below their measured enthalpies, and made volumes 5% too small, on average. Its competing phases and elements may have used any of our builds. Put on one zero, their energies agreed within 0.13 meV per atom in nine of ten, but about one magnetic run in fifty ended in another state."}, "notes": ["The hull is built from a list of measured and predicted phases of these elements, in the same method. Most of those were relaxed by a learned potential and then loosely by DFT, which in a few left the potential's cell as it was.", "The formation energy leaves out zero-point energy, which matters with so much hydrogen.", "The cohesive energy is relative to free atoms, and not to free molecules.", "An organic compound can lie far above the hull and still keep, since its bonds change only over high barriers.", "The groups are judged by their atoms' distances, and leave out bonds to metals.", "A label such as C1 counts that element's sites, in the structure's order.", "The formation energy is relative to graphite, H₂ molecules, O₂ molecules, N₂ molecules and F₂ molecules.", "Our list of phases has no other structure of this formula, so none was compared."], "caution": "Some of these results are doubtful; see the notes after them.", "values": {"formation_energy_eV_per_atom": -0.289, "energy_above_hull_meV_per_atom": 278, "cohesive_energy_eV_per_atom": 5.44, "band_gap_eV": 1.58, "gap_is_direct": true, "least_direct_gap_eV": 1.58, "density_g_per_cm3": 1.63, "volume_Å3_per_atom": 9.77, "magnetic_order": "none", "covalent_groups_of_non_metals_per_formula_unit": {"C21H12F3NO3": 1}, "dimensions_of_bonding": 0, "is_polar": false, "nearest_neighbours_Å": {"H–O": 1.03, "C–H": 1.08, "C–O": 1.21, "C–N": 1.31, "C–F": 1.34, "C–C": 1.35}, "neighbours": {"C1 and C3": "1 O at 1.32 to 1.36 Å and 2 C at 1.38 to 1.41 Å", "C2, C5, C8, C10 and C15": "3 C at 1.35 to 1.50 Å", "C4, C6, C7, C9, C11, C12, C13, C14, C16 and C20": "1 H at 1.08 to 1.09 Å and 2 C at 1.35 to 1.44 Å (C–C–C 119 to 122°)", "C17": "2 O at 1.21 and 1.37 Å and 1 C at 1.44 Å", "C18": "3 F (1 at 1.34 and 2 at 1.35 Å) and 1 C at 1.50 Å", "C19": "1 N at 1.39 Å and 2 C at 1.40 and 1.41 Å", "C21": "1 H at 1.09 Å, 1 N at 1.31 Å and 1 C at 1.43 Å (N–C–C 121°)", "H1, H2, H3, H4, H5, H7, H8, H9, H10, H11 and H12": "1 C at 1.08 to 1.09 Å", "H6": "1 O at 1.03 Å, facing 1 N at 1.54 Å (O–H···N 151°)", "O1": "2 C at 1.36 and 1.37 Å (122° apart)", "O2": "1 H at 1.03 Å and 1 C at 1.32 Å", "O3": "1 C at 1.21 Å", "N": "2 C at 1.31 and 1.39 Å (122° apart)", "F1, F2 and F3": "1 C at 1.34 to 1.35 Å"}, "lowest_mixture_of_other_formulas": [{"formula": "C", "share_of_atoms": 0.525}, {"formula": "NH4HF2", "space_group": "Pmna", "share_of_atoms": 0.2, "formation_energy_eV_per_atom": -1.183, "structure_is_from": "the Materials Project"}, {"formula": "H2O", "space_group": "R-3", "share_of_atoms": 0.15, "formation_energy_eV_per_atom": -1.067, "structure_is_from": "the Materials Project"}, {"formula": "(H3O)F", "space_group": "Pnma", "share_of_atoms": 0.125, "formation_energy_eV_per_atom": -1.363, "structure_is_from": "the Materials Project"}], "energy_above_that_mixture_meV_per_atom": 278}, "structure": {"cell": {"a": 6.176, "b": 11.113, "c": 12.279, "alpha": 109.19, "beta": 100.32, "gamma": 89.47}, "sites": [["C", "2i", 0.0319, 0.4286, 0.271], ["C", "2i", 0.0456, 0.6382, 0.849], ["C", "2i", 0.0678, 0.258, 0.6908], ["C", "2i", 0.0784, 0.378, 0.0707], ["C", "2i", 0.0871, 0.1865, 0.4807], ["C", "2i", 0.0991, 0.1029, 0.273], ["C", "2i", 0.1059, 0.9631, 0.7511], ["C", "2i", 0.1211, 0.8807, 0.5441], ["C", "2i", 0.1392, 0.8085, 0.3363], ["C", "2i", 0.18, 0.2603, 0.6007], ["C", "2i", 0.1937, 0.1762, 0.3858], ["C", "2i", 0.2145, 0.9541, 0.6604], ["C", "2i", 0.2234, 0.5053, 0.3115], ["C", "2i", 0.2307, 0.8737, 0.4502], ["C", "2i", 0.2445, 0.7157, 0.8777], ["C", "2i", 0.2669, 0.4565, 0.1098], ["C", "2i", 0.2767, 0.6471, 0.6718], ["C", "2i", 0.33, 0.7966, 0.0028], ["C", "2i", 0.3435, 0.5209, 0.2304], ["C", "2i", 0.3552, 0.7204, 0.7934], ["C", "2i", 0.3786, 0.3377, 0.63], ["H", "2i", 0.0264, 0.3302, 0.9773], ["H", "2i", 0.1767, 0.0211, 0.8401], ["H", "2i", 0.1847, 0.0959, 0.2016], ["H", "2i", 0.2216, 0.8048, 0.2646], ["H", "2i", 0.2715, 0.5513, 0.4054], ["H", "2i", 0.2952, 0.3658, 0.8034], ["H", "2i", 0.3511, 0.2263, 0.3997], ["H", "2i", 0.3735, 1.0043, 0.6769], ["H", "2i", 0.3603, 0.4696, 0.0474], ["H", "2i", 0.3916, 0.9227, 0.4708], ["H", "2i", 0.4563, 0.3433, 0.5588], ["H", "2i", 0.5067, 0.7775, 0.8129], ["O", "2i", 0.0808, 0.5781, 0.6451], ["O", "2i", 0.1498, 0.3198, 0.8027], ["O", "2i", 0.3706, 0.6415, 0.5916], ["N", "2i", 0.4631, 0.4028, 0.7393], ["F", "2i", 0.1793, 0.8789, 0.0458], ["F", "2i", 0.3775, 0.7261, 0.0739], ["F", "2i", 0.4863, 0.1333, 0.9855]], "relaxed_in": "r²SCAN+rVV10", "before_relaxation": {"source": "a measured one from the Crystallography Open Database", "space_group": "P-1", "cell": {"a": 6.291, "b": 11.534, "c": 12.347, "alpha": 109.08, "beta": 99.93, "gamma": 91.58}, "sites": [["C", "2i", 0.0316, 0.4277, 0.2704], ["C", "2i", 0.0459, 0.6389, 0.8482], ["C", "2i", 0.0702, 0.2626, 0.6952], ["C", "2i", 0.079, 0.3773, 0.0729], ["C", "2i", 0.0859, 0.1874, 0.4825], ["C", "2i", 0.0934, 0.1033, 0.2758], ["C", "2i", 0.1053, 0.9626, 0.7459], ["C", "2i", 0.1168, 0.8797, 0.5408], ["C", "2i", 0.1362, 0.806, 0.3345], ["C", "2i", 0.1816, 0.2628, 0.6021], ["C", "2i", 0.1885, 0.1768, 0.3876], ["C", "2i", 0.21, 0.9535, 0.6556], ["C", "2i", 0.2196, 0.504, 0.3108], ["C", "2i", 0.2242, 0.8716, 0.4456], ["C", "2i", 0.2435, 0.7168, 0.8768], ["C", "2i", 0.2647, 0.4542, 0.1114], ["C", "2i", 0.274, 0.6479, 0.6722], ["C", "2i", 0.3311, 0.7968, 0.0013], ["C", "2i", 0.34, 0.5183, 0.2309], ["C", "2i", 0.3519, 0.7209, 0.7936], ["C", "2i", 0.3737, 0.3368, 0.6284], ["H", "2i", 0.035, 0.334, 0.989], ["H", "2i", 0.1673, 0.0128, 0.8214], ["H", "2i", 0.175, 0.097, 0.211], ["H", "2i", 0.212, 0.8, 0.268], ["H", "2i", 0.266, 0.5442, 0.3937], ["H", "2i", 0.2673, 0.3577, 0.8078], ["H", "2i", 0.3226, 0.2201, 0.4003], ["H", "2i", 0.349, 0.997, 0.6648], ["H", "2i", 0.352, 0.469, 0.064], ["H", "2i", 0.3605, 0.9136, 0.4615], ["H", "2i", 0.451, 0.3403, 0.565], ["H", "2i", 0.475, 0.768, 0.8081], ["O", "2i", 0.082, 0.5784, 0.6453], ["O", "2i", 0.149, 0.3225, 0.8025], ["O", "2i", 0.3676, 0.643, 0.5936], ["N", "2i", 0.4663, 0.4054, 0.7372], ["F", "2i", 0.1909, 0.8744, 0.0432], ["F", "2i", 0.3735, 0.7308, 0.0716], ["F", "2i", 0.4867, 0.1363, 0.9878]]}}, "measured": ["Measured at an unlisted temperature: a = 6.291 Å, b = 11.534 Å, c = 12.347 Å, α = 109.08°, β = 99.93° and γ = 91.58° (Chem.Commun., 2012; COD 7108328). The relaxed volume is 5.9% smaller. In the measured cell, the relaxed fractional coordinates put every atom but H within 0.10 Å of its measured place, and every H within 0.23 Å. A measured place of H is often rough, above all where it was found with X-rays, which hardly see H and put it too near the atom that it is bonded to. One C atom's nearest O in the measured crystal lies at 1.28 Å, and in the relaxed one those two lie 1.32 Å apart. Either the calculation or the measurement may be at fault, since published coordinates are often much less sure than the cell."], "notes_on_the_results": {"notes": ["DFT reaches this structure both by itself and after a learned potential has taken the relaxation's first steps. No distortion of lower symmetry was looked for, except any that an order of spins or orbitals brings, so the crystal may be unstable against one.", "Its volume ends 6% smaller than in the measured structure from which it began. The calculation leaves out thermal and zero-point expansion.", "The strongest bonds, judged by their lengths, form separate C₂₁H₁₂O₃NF₃ groups, and the shortest contact between those is H–H at 2.04 Å. Between atoms other than H it is F–F at 3.10 Å.", "No moments survive from a start with parallel spins.", "The band gap is direct, at the zone-boundary point k = (0, 0, 0.5). The conduction bands are as low at a point near k = (0.06, −0.2, 0.23), to within 0.01 eV. Here k is in the reciprocal axes of the conventional cell.", "In our tests on crystals of molecules, so narrow a gap in r²SCAN+rVV10 was typically 25 to 40% narrower than HSE06's, which may itself be too narrow."]}, "run_times": {"relaxation_and_ground_state": ["The learned potential PET-MAD, first guess at the structure, which DFT may not use (80 atoms): 65 s on 4 vCPUs (AMD EPYC).", "r²SCAN+rVV10 single point, 2 runs (80 atoms, spin-polarised): 21 s (16 k-points) and 30 s (12 k-points) on 16 vCPUs (Intel Xeon).", "r²SCAN+rVV10 relaxation, 4 runs (80 atoms): from 16 s (16 k-points, 2 steps) to 47 s (12 k-points, 23 steps) on 16 vCPUs, summing to 2.0 min.", "r²SCAN+rVV10 single point with band energies, 2 runs (80 atoms, 16 k-points): 16 s (bands at 39 k-points) and 55 s (bands at 86 k-points) on 16 vCPUs.", "Together these used 69 vCPU-minutes."]}}